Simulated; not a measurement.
{"material": "amorphous P₀.₉Si₀.₁O₂.₄₅ on Si", "family": "amorphous insulators on silicon, germanium and other cubic channels", "design": {"channel": "Si", "host": "P", "guest": "Si", "share": 0.1, "nitrogen": 0}, "what": "one periodic stack of amorphous P₀.₉Si₀.₁O₂.₄₅ and Si(001), with two interfaces", "formula": "O104P32Si92", "method": "A stack is periodic, with two abrupt interfaces on Si(001), and has no native oxide, interlayer, hydrogen or fixed charge. The insulator has just enough extra anions to take the electrons of the faces' cut bonds. The insulator was melted and quenched between the faces by the learned potential PET-MAD, with every mass set to 25 u, under restraints that keep the channel whole, its back bonds free of anions, the anions apart and the film unpolarised. Then r²SCAN relaxed it for up to about eight steps at one k-point, with the channel's inner planes held, and lined up the two sides by the potentials at their atoms. The insulator's edges are medians over 6 cells of the glass alone, which PET-MAD quenched and r²SCAN relaxed. They are from PBE0 with 1/ε∞ of exact exchange, in one snapshot of PET-MAD's zero-point and 300 K vibrations. The channel's edges are HSE06's at r²SCAN's lattice, with the valence edge raised as spin–orbit coupling raises r²SCAN's. The code is our DFT code, but for the channel's lattice and spin–orbit shift and the glass's ε∞, which are VASP's.", "check_against_measurements": {"summary": "This method failed its check, against internal photoemission from one group on 12 channels and photoemission from seven groups on silicon. Between channels, a change in the insulator's conduction edge over the channel's valence edge was 0.68 eV off (root mean square), where 0.5 was allowed and predicting no change gives 0.70. A change of insulator was 0.69 eV off for electrons, against 0.64, and 0.87 for holes, against 0.92. Without silica, both were about twice as far off as predicting no change. Against internal photoemission, the conduction edges of insulators other than silica lay 0.5 eV too low on silicon, on average, and 0.5 eV too high on germanium. Barriers for holes were 0.7 eV too high on average, and Al₂O₃'s and HfO₂'s on silicon 0.9 to 2.3 eV too high. Nine of the alloy channels weren't compared, SiGe among them. The channel's gap, which the barrier for electrons subtracts, is unchecked, as are the density, the permittivity and the bonds.", "properties": {}}, "caveats": ["The potential feels no long-range field, and it sets where the ions near the interface end up, and so the interface's dipole. Melting eight pairs again in r²SCAN moved their mean barriers by up to 0.7 eV, and the standard errors leave that out.", "A stack has a gap if r²SCAN gives it over 0.3 eV at its one k-point. The others are averaged in, and the mean is unsound if they are the majority.", "By our own rule, a cell is partly crystallised if its cations' strongest Bragg peak is over half a perfect crystal's. Glassy ones have 0.15 to 0.4 of it, and some lie between.", "The hybrid's gaps of these glasses can miss those of real films by about 2 eV either way. Silica's is 9.9 eV against a measured 8.9 (Afanas'ev and Stesmans, 2000)."], "this_stack": {"electron_barrier_ev": 3.39, "hole_barrier_ev": 4.741, "r2scan_gap_at_one_k_point_ev": 0.409}, "mean_of_all_stacks": {"electron_barrier_ev": null, "hole_barrier_ev": null, "percent_with_a_gap": 30.0}, "partly_crystallised": false, "strongest_bragg_peak_of_the_cations": 0.335, "mean_atom_of_the_channel_faces": {"bonds_to_insulator_anions": 2.312, "bonds_to_insulator_cations": 0.0, "bonds_along_the_face": 0.0, "share_with_under_four_bonds": 0.0}, "largest_force_left_ev_angstrom": 0.09, "quench_ps": 14.4, "structure_from_learned_potential": {"lattice_angstrom": [[10.88, 0.0, 0.0], [0.0, 10.88, 0.0], [0.0, 0.0, 36.9]], "sites_fractional": [["Si", 0.0164, 0.0616, 0.3801], ["Si", 0.2481, 0.2285, 0.3788], ["Si", 0.0336, 0.5065, 0.3625], ["Si", 0.2147, 0.7326, 0.3644], ["Si", 0.5141, 0.0067, 0.3646], ["Si", 0.7038, 0.2253, 0.3648], ["Si", 0.5026, 0.5919, 0.3877], ["Si", 0.739, 0.7285, 0.3666], ["Si", 0.1466, 0.3609, 0.3317], ["Si", 0.3688, 0.1208, 0.3318], ["Si", 0.1053, 0.8847, 0.3331], ["Si", 0.3799, 0.626, 0.3343], ["Si", 0.6111, 0.3728, 0.3287], ["Si", 0.8742, 0.1279, 0.3342], ["Si", 0.6312, 0.8698, 0.33], ["Si", 0.88, 0.617, 0.3311], ["Si", 0.0017, 0.2509, 0.2959], ["Si", 0.2444, 0.9944, 0.2957], ["Si", 0.9983, 0.7508, 0.2947], ["Si", 0.2577, 0.4987, 0.2957], ["Si", 0.4922, 0.2449, 0.294], ["Si", 0.7555, 0.0005, 0.2952], ["Si", 0.4995, 0.7489, 0.2949], ["Si", 0.7467, 0.4951, 0.2952], ["Si", 0.125, 0.125, 0.258], ["Si", 0.375, 0.375, 0.258], ["Si", 0.125, 0.625, 0.258], ["Si", 0.375, 0.875, 0.258], ["Si", 0.625, 0.125, 0.258], ["Si", 0.875, 0.375, 0.258], ["Si", 0.625, 0.625, 0.258], ["Si", 0.875, 0.875, 0.258], ["Si", 0.0, 0.0, 0.2211], ["Si", 0.25, 0.25, 0.2211], ["Si", 0.0, 0.5, 0.2211], ["Si", 0.25, 0.75, 0.2211], ["Si", 0.5, 0.0, 0.2211], ["Si", 0.75, 0.25, 0.2211], ["Si", 0.5, 0.5, 0.2211], ["Si", 0.75, 0.75, 0.2211], ["Si", 0.125, 0.375, 0.1843], ["Si", 0.375, 0.125, 0.1843], ["Si", 0.125, 0.875, 0.1843], ["Si", 0.375, 0.625, 0.1843], ["Si", 0.625, 0.375, 0.1843], ["Si", 0.875, 0.125, 0.1843], ["Si", 0.625, 0.875, 0.1843], ["Si", 0.875, 0.625, 0.1843], ["Si", 0.0, 0.25, 0.1474], ["Si", 0.25, 0.0, 0.1474], ["Si", 0.0, 0.75, 0.1474], ["Si", 0.25, 0.5, 0.1474], ["Si", 0.5, 0.25, 0.1474], ["Si", 0.75, 0.0, 0.1474], ["Si", 0.5, 0.75, 0.1474], ["Si", 0.75, 0.5, 0.1474], ["Si", 0.125, 0.125, 0.1106], ["Si", 0.375, 0.375, 0.1106], ["Si", 0.125, 0.625, 0.1106], ["Si", 0.375, 0.875, 0.1106], ["Si", 0.625, 0.125, 0.1106], ["Si", 0.875, 0.375, 0.1106], ["Si", 0.625, 0.625, 0.1106], ["Si", 0.875, 0.875, 0.1106], ["Si", 0.0045, 0.0023, 0.0749], ["Si", 0.2478, 0.2482, 0.0709], ["Si", 0.0062, 0.4942, 0.0721], ["Si", 0.2537, 0.7449, 0.0729], ["Si", 0.4941, 0.0076, 0.0742], ["Si", 0.7407, 0.2582, 0.075], ["Si", 0.5018, 0.5001, 0.0723], ["Si", 0.748, 0.749, 0.0751], ["Si", 0.1231, 0.3682, 0.0296], ["Si", 0.366, 0.1159, 0.0342], ["Si", 0.1305, 0.8778, 0.038], ["Si", 0.3752, 0.6175, 0.0341], ["Si", 0.6209, 0.3732, 0.0334], ["Si", 0.8732, 0.1342, 0.0435], ["Si", 0.6211, 0.8784, 0.041], ["Si", 0.8719, 0.6206, 0.0395], ["Si", 0.9565, 0.2573, 0.9979], ["Si", 0.261, 0.9442, 0.9897], ["Si", 0.9672, 0.78, 0.0088], ["Si", 0.2631, 0.4825, 0.9921], ["Si", 0.4696, 0.2649, 0.9977], ["Si", 0.7672, 0.9925, 0.01], ["Si", 0.4871, 0.7731, 0.0032], ["Si", 0.7726, 0.4826, 0.9999], ["O", 0.1843, 0.9888, 0.7374], ["P", 0.8844, 0.4763, 0.7683], ["O", 0.0001, 0.7403, 0.9656], ["O", 0.1659, 0.0312, 0.8955], ["P", 0.0231, 0.3111, 0.4187], ["O", 0.7751, 0.7971, 0.9433], ["P", 0.1441, 0.4237, 0.7743], ["O", 0.5554, 0.2803, 0.4453], ["O", 0.429, 0.1302, 0.8276], ["P", 0.8977, 0.8452, 0.4272], ["O", 0.8696, 0.3755, 0.9878], ["P", 0.6409, 0.239, 0.7083], ["O", 0.7223, 0.1197, 0.6984], ["O", 0.8384, 0.1023, 0.7567], ["O", 0.787, 0.8052, 0.4047], ["O", 0.7525, 0.3867, 0.4629], ["P", 0.3895, 0.8252, 0.4225], ["O", 0.9403, 0.2971, 0.7021], ["O", 0.7287, 0.672, 0.8424], ["P", 0.3286, 0.9933, 0.7235], ["O", 0.5025, 0.2444, 0.8823], ["P", 0.2635, 0.5563, 0.9144], ["O", 0.1775, 0.6276, 0.9871], ["O", 0.4947, 0.4603, 0.4085], ["O", 0.3777, 0.8611, 0.4599], ["P", 0.2922, 0.7596, 0.8046], ["P", 0.3785, 0.2373, 0.6872], ["P", 0.8511, 0.393, 0.6949], ["O", 0.3835, 0.6142, 0.9148], ["O", 0.4571, 0.9253, 0.3983], ["O", 0.9114, 0.8933, 0.5344], ["O", 0.7611, 0.2106, 0.9191], ["O", 0.1507, 0.656, 0.9198], ["O", 0.5549, 0.9607, 0.7982], ["P", 0.84, 0.8589, 0.9093], ["O", 0.9809, 0.3343, 0.4584], ["O", 0.9744, 0.3372, 0.6219], ["O", 0.8334, 0.4866, 0.7278], ["O", 0.1611, 0.3051, 0.4148], ["P", 0.0199, 0.64, 0.463], ["O", 0.8642, 0.9971, 0.92], ["O", 0.2315, 0.6925, 0.8384], ["O", 0.2292, 0.0604, 0.9625], ["O", 0.8541, 0.3677, 0.7889], ["P", 0.8202, 0.1181, 0.9412], ["O", 0.3621, 0.2987, 0.7259], ["O", 0.7157, 0.9094, 0.5723], ["O", 0.3995, 0.8874, 0.9904], ["O", 0.6754, 0.9499, 0.7408], ["P", 0.1364, 0.7165, 0.9575], ["O", 0.5248, 0.2161, 0.6835], ["O", 0.4563, 0.5146, 0.7183], ["O", 0.8968, 0.4055, 0.5185], ["O", 0.8645, 0.488, 0.6634], ["O", 0.3586, 0.875, 0.819], ["Si", 0.7037, 0.6366, 0.8006], ["P", 0.663, 0.903, 0.7807], ["O", 0.1624, 0.0996, 0.382], ["P", 0.8822, 0.4183, 0.48], ["O", 0.0127, 0.5789, 0.617], ["Si", 0.4405, 0.1916, 0.9189], ["O", 0.7365, 0.5586, 0.9632], ["O", 0.8589, 0.8727, 0.4664], ["O", 0.615, 0.1108, 0.3777], ["O", 0.8345, 0.603, 0.7825], ["P", 0.6449, 0.7429, 0.8703], ["O", 0.7324, 0.0615, 0.9712], ["O", 0.2272, 0.0424, 0.8021], ["O", 0.736, 0.297, 0.4033], ["O", 0.2651, 0.7992, 0.4019], ["O", 0.1268, 0.6153, 0.3762], ["O", 0.7906, 0.9342, 0.7993], ["O", 0.6485, 0.6531, 0.9033], ["O", 0.6478, 0.6196, 0.3808], ["O", 0.42, 0.4054, 0.7803], ["O", 0.3574, 0.3896, 0.4615], ["O", 0.2148, 0.5016, 0.8771], ["O", 0.6568, 0.1161, 0.8458], ["O", 0.5264, 0.7792, 0.8563], ["O", 0.6108, 0.5222, 0.7948], ["O", 0.3715, 0.3743, 0.9923], ["O", 0.326, 0.1035, 0.6959], ["P", 0.3796, 0.4364, 0.7402], ["O", 0.29, 0.2243, 0.9194], ["O", 0.9485, 0.7996, 0.8949], ["P", 0.5488, 0.1933, 0.8447], ["O", 0.8775, 0.7493, 0.5887], ["O", 0.0211, 0.5855, 0.8451], ["O", 0.2396, 0.4771, 0.7456], ["O", 0.8786, 0.9439, 0.7052], ["O", 0.0709, 0.9488, 0.485], ["O", 0.9721, 0.4238, 0.3973], ["O", 0.134, 0.5752, 0.4574], ["P", 0.9276, 0.4612, 0.6238], ["O", 0.3691, 0.8776, 0.7086], ["Si", 0.6791, 0.6801, 0.9456], ["O", 0.5702, 0.3153, 0.8216], ["O", 0.7446, 0.15, 0.4579], ["Si", 0.3976, 0.0116, 0.802], ["O", 0.4452, 0.4999, 0.8435], ["O", 0.2384, 0.4628, 0.945], ["O", 0.9657, 0.1896, 0.4065], ["O", 0.8742, 0.8927, 0.0014], ["O", 0.7255, 0.8607, 0.8817], ["O", 0.4, 0.0435, 0.9161], ["P", 0.7901, 0.8119, 0.5571], ["O", 0.5102, 0.226, 0.9558], ["O", 0.005, 0.7262, 0.4964], ["O", 0.9637, 0.9519, 0.4092], ["O", 0.562, 0.7227, 0.9681], ["O", 0.9103, 0.1239, 0.8245], ["O", 0.9007, 0.5534, 0.4631], ["O", 0.3252, 0.2945, 0.656], ["P", 0.6993, 0.2649, 0.4433], ["P", 0.149, 0.9636, 0.7778], ["P", 0.8876, 0.0475, 0.7937], ["P", 0.9335, 0.6161, 0.5782], ["O", 0.2076, 0.8358, 0.9578], ["O", 0.1702, 0.823, 0.7856], ["O", 0.3978, 0.0424, 0.7577], ["O", 0.9418, 0.162, 0.9617], ["O", 0.7611, 0.7133, 0.531], ["O", 0.0075, 0.9726, 0.7799], ["O", 0.4642, 0.7025, 0.4156], ["O", 0.3798, 0.265, 0.4017], ["O", 0.3583, 0.6801, 0.7798], ["O", 0.1964, 0.4817, 0.8111], ["P", 0.7906, 0.0234, 0.7224], ["O", 0.6554, 0.7623, 0.7798], ["O", 0.8316, 0.5106, 0.5945], ["O", 0.0285, 0.5059, 0.764], ["O", 0.1306, 0.2917, 0.7752], ["O", 0.6175, 0.2559, 0.7467], ["P", 0.1526, 0.5681, 0.8431], ["P", 0.9713, 0.8728, 0.4983], ["P", 0.4352, 0.3535, 0.4317], ["O", 0.7124, 0.3438, 0.6877], ["P", 0.2558, 0.0807, 0.9205], ["P", 0.5064, 0.4431, 0.813], ["O", 0.9868, 0.7313, 0.429]]}, "structure_after_r2scan": {"lattice_angstrom": [[10.88, 0.0, 0.0], [0.0, 10.88, 0.0], [0.0, 0.0, 36.9]], "sites_fractional": [["Si", 0.008, 0.0794, 0.3828], ["Si", 0.2421, 0.2383, 0.3781], ["Si", 0.0307, 0.5176, 0.3628], ["Si", 0.2121, 0.7404, 0.3648], ["Si", 0.511, 0.0098, 0.3655], ["Si", 0.6995, 0.2282, 0.3661], ["Si", 0.4991, 0.6036, 0.3875], ["Si", 0.7365, 0.7367, 0.3654], ["Si", 0.1418, 0.3685, 0.3326], ["Si", 0.3646, 0.1246, 0.3337], ["Si", 0.1048, 0.8886, 0.3321], ["Si", 0.3777, 0.6319, 0.334], ["Si", 0.6137, 0.3728, 0.3279], ["Si", 0.8718, 0.1312, 0.334], ["Si", 0.6263, 0.8751, 0.3299], ["Si", 0.8783, 0.624, 0.3312], ["Si", 0.0023, 0.2528, 0.2963], ["Si", 0.2461, 0.9975, 0.2957], ["Si", 0.9992, 0.7529, 0.2944], ["Si", 0.2572, 0.5, 0.2959], ["Si", 0.4901, 0.2437, 0.2944], ["Si", 0.7547, 0.0011, 0.2952], ["Si", 0.4994, 0.7506, 0.2946], ["Si", 0.7483, 0.4984, 0.2953], ["Si", 0.125, 0.125, 0.258], ["Si", 0.375, 0.375, 0.258], ["Si", 0.125, 0.625, 0.258], ["Si", 0.375, 0.875, 0.258], ["Si", 0.625, 0.125, 0.258], ["Si", 0.875, 0.375, 0.258], ["Si", 0.625, 0.625, 0.258], ["Si", 0.875, 0.875, 0.258], ["Si", 0.0, 0.0, 0.2211], ["Si", 0.25, 0.25, 0.2211], ["Si", 0.0, 0.5, 0.2211], ["Si", 0.25, 0.75, 0.2211], ["Si", 0.5, 0.0, 0.2211], ["Si", 0.75, 0.25, 0.2211], ["Si", 0.5, 0.5, 0.2211], ["Si", 0.75, 0.75, 0.2211], ["Si", 0.125, 0.375, 0.1843], ["Si", 0.375, 0.125, 0.1843], ["Si", 0.125, 0.875, 0.1843], ["Si", 0.375, 0.625, 0.1843], ["Si", 0.625, 0.375, 0.1843], ["Si", 0.875, 0.125, 0.1843], ["Si", 0.625, 0.875, 0.1843], ["Si", 0.875, 0.625, 0.1843], ["Si", 0.0, 0.25, 0.1474], ["Si", 0.25, 0.0, 0.1474], ["Si", 0.0, 0.75, 0.1474], ["Si", 0.25, 0.5, 0.1474], ["Si", 0.5, 0.25, 0.1474], ["Si", 0.75, 0.0, 0.1474], ["Si", 0.5, 0.75, 0.1474], ["Si", 0.75, 0.5, 0.1474], ["Si", 0.125, 0.125, 0.1106], ["Si", 0.375, 0.375, 0.1106], ["Si", 0.125, 0.625, 0.1106], ["Si", 0.375, 0.875, 0.1106], ["Si", 0.625, 0.125, 0.1106], ["Si", 0.875, 0.375, 0.1106], ["Si", 0.625, 0.625, 0.1106], ["Si", 0.875, 0.875, 0.1106], ["Si", 0.0048, 0.0009, 0.0752], ["Si", 0.2475, 0.2489, 0.0704], ["Si", 0.0049, 0.4943, 0.0722], ["Si", 0.2532, 0.7458, 0.0733], ["Si", 0.494, 0.0077, 0.0738], ["Si", 0.7419, 0.2571, 0.0753], ["Si", 0.5023, 0.5, 0.0732], ["Si", 0.7465, 0.7498, 0.0752], ["Si", 0.1213, 0.3698, 0.0294], ["Si", 0.3655, 0.1159, 0.0327], ["Si", 0.1287, 0.8765, 0.0381], ["Si", 0.3752, 0.6166, 0.0357], ["Si", 0.6202, 0.3728, 0.0345], ["Si", 0.873, 0.1315, 0.0438], ["Si", 0.619, 0.8768, 0.0402], ["Si", 0.869, 0.6197, 0.0398], ["Si", 0.954, 0.2569, 0.9987], ["Si", 0.2624, 0.9566, 0.9923], ["Si", 0.9664, 0.7767, 0.0094], ["Si", 0.2632, 0.4867, 0.9934], ["Si", 0.4699, 0.2709, 0.9984], ["Si", 0.7685, 0.9888, 0.0104], ["Si", 0.4829, 0.7704, 0.0032], ["Si", 0.7698, 0.4805, 0.0011], ["O", 0.1901, 0.9912, 0.7395], ["P", 0.8951, 0.4746, 0.7654], ["O", 0.0023, 0.7263, 0.9672], ["O", 0.1864, 0.0317, 0.894], ["P", 0.0188, 0.327, 0.4193], ["O", 0.7722, 0.7919, 0.9442], ["P", 0.1541, 0.4236, 0.7764], ["O", 0.5471, 0.2952, 0.4457], ["O", 0.4441, 0.1321, 0.8273], ["P", 0.8922, 0.8582, 0.427], ["O", 0.8659, 0.3735, 0.988], ["P", 0.6488, 0.2333, 0.7112], ["O", 0.7334, 0.1177, 0.7002], ["O", 0.8548, 0.1018, 0.7577], ["O", 0.7884, 0.822, 0.4014], ["O", 0.7458, 0.4046, 0.4614], ["P", 0.3855, 0.8337, 0.4234], ["O", 0.9428, 0.2885, 0.7012], ["O", 0.7496, 0.6634, 0.8438], ["P", 0.3327, 0.987, 0.7244], ["O", 0.5209, 0.2394, 0.883], ["P", 0.2609, 0.5569, 0.9165], ["O", 0.2, 0.6424, 0.9863], ["O", 0.4916, 0.4699, 0.4068], ["O", 0.3675, 0.8652, 0.4609], ["P", 0.3067, 0.7614, 0.8071], ["P", 0.3871, 0.2325, 0.6904], ["P", 0.8577, 0.3872, 0.6933], ["O", 0.3865, 0.6017, 0.9163], ["O", 0.4574, 0.935, 0.4009], ["O", 0.8556, 0.8818, 0.5347], ["O", 0.7608, 0.2018, 0.918], ["O", 0.1595, 0.6668, 0.9202], ["O", 0.5667, 0.9578, 0.7987], ["P", 0.8407, 0.8533, 0.9111], ["O", 0.9751, 0.3501, 0.4587], ["O", 0.0021, 0.3292, 0.6225], ["O", 0.8552, 0.4915, 0.7241], ["O", 0.1559, 0.3177, 0.4149], ["P", 0.0122, 0.6571, 0.4652], ["O", 0.8654, 0.9908, 0.9215], ["O", 0.2447, 0.6945, 0.8405], ["O", 0.2382, 0.0694, 0.9619], ["O", 0.8591, 0.3621, 0.7833], ["P", 0.82, 0.1143, 0.9418], ["O", 0.3715, 0.2884, 0.7299], ["O", 0.6601, 0.8403, 0.5707], ["O", 0.3914, 0.8785, 0.9891], ["O", 0.6931, 0.9476, 0.7424], ["P", 0.1406, 0.7263, 0.9582], ["O", 0.533, 0.2099, 0.6865], ["O", 0.4699, 0.5011, 0.7204], ["O", 0.8849, 0.4115, 0.5185], ["O", 0.8642, 0.4702, 0.6592], ["O", 0.3711, 0.8773, 0.8218], ["Si", 0.7175, 0.6337, 0.802], ["P", 0.6782, 0.9032, 0.7825], ["O", 0.1547, 0.1098, 0.384], ["P", 0.874, 0.4321, 0.4802], ["O", 0.0125, 0.5715, 0.6139], ["Si", 0.4549, 0.1928, 0.92], ["O", 0.731, 0.5534, 0.9639], ["O", 0.84, 0.8811, 0.4651], ["O", 0.6119, 0.114, 0.3789], ["O", 0.8429, 0.598, 0.781], ["P", 0.6563, 0.7331, 0.8699], ["O", 0.7317, 0.0591, 0.9716], ["O", 0.2408, 0.0442, 0.8037], ["O", 0.7289, 0.3021, 0.4042], ["O", 0.2635, 0.8115, 0.4011], ["O", 0.1251, 0.6241, 0.3777], ["O", 0.803, 0.9395, 0.8017], ["O", 0.6504, 0.6475, 0.9034], ["O", 0.6455, 0.6303, 0.3813], ["O", 0.4306, 0.4011, 0.7833], ["O", 0.3486, 0.4098, 0.4595], ["O", 0.2106, 0.5051, 0.8783], ["O", 0.6717, 0.113, 0.8445], ["O", 0.5429, 0.7614, 0.8512], ["O", 0.6192, 0.5235, 0.7967], ["O", 0.3726, 0.3797, 0.9901], ["O", 0.3345, 0.0983, 0.6971], ["P", 0.3908, 0.4276, 0.743], ["O", 0.3056, 0.2268, 0.9178], ["O", 0.9487, 0.7931, 0.8967], ["P", 0.5648, 0.1916, 0.8453], ["O", 0.8524, 0.7172, 0.5853], ["O", 0.0284, 0.5993, 0.8424], ["O", 0.2523, 0.4721, 0.7476], ["O", 0.8952, 0.9461, 0.706], ["O", 0.0255, 0.9818, 0.4954], ["O", 0.9669, 0.4395, 0.398], ["O", 0.1283, 0.5949, 0.4611], ["P", 0.9405, 0.4467, 0.6208], ["O", 0.3651, 0.8696, 0.7092], ["Si", 0.6751, 0.6752, 0.9463], ["O", 0.5868, 0.3163, 0.8233], ["O", 0.7355, 0.1673, 0.4613], ["Si", 0.41, 0.0112, 0.803], ["O", 0.4549, 0.4948, 0.8462], ["O", 0.225, 0.4647, 0.9463], ["O", 0.9583, 0.2056, 0.4073], ["O", 0.8762, 0.891, 0.0001], ["O", 0.728, 0.8544, 0.8823], ["O", 0.4152, 0.0451, 0.9179], ["P", 0.7566, 0.7692, 0.5536], ["O", 0.5195, 0.2321, 0.9571], ["O", 0.9935, 0.7477, 0.4974], ["O", 0.9636, 0.9672, 0.412], ["O", 0.5563, 0.7187, 0.9676], ["O", 0.9231, 0.1337, 0.8252], ["O", 0.8949, 0.5686, 0.4649], ["O", 0.3333, 0.2969, 0.6604], ["P", 0.6906, 0.2788, 0.4446], ["P", 0.1608, 0.9643, 0.7803], ["P", 0.9001, 0.0519, 0.7957], ["P", 0.9336, 0.5993, 0.574], ["O", 0.1916, 0.8541, 0.9583], ["O", 0.1855, 0.8244, 0.7872], ["O", 0.408, 0.0318, 0.7581], ["O", 0.9402, 0.1618, 0.9619], ["O", 0.7516, 0.6737, 0.5252], ["O", 0.02, 0.9722, 0.784], ["O", 0.4595, 0.711, 0.4162], ["O", 0.3737, 0.2766, 0.4012], ["O", 0.3727, 0.6818, 0.7824], ["O", 0.2049, 0.486, 0.8124], ["P", 0.806, 0.0229, 0.7237], ["O", 0.6751, 0.7626, 0.7817], ["O", 0.8455, 0.479, 0.5898], ["O", 0.0397, 0.5047, 0.7645], ["O", 0.139, 0.2918, 0.7784], ["O", 0.6246, 0.2435, 0.7497], ["P", 0.1587, 0.574, 0.8439], ["P", 0.936, 0.886, 0.5015], ["P", 0.4277, 0.3676, 0.4307], ["O", 0.7152, 0.3431, 0.6917], ["P", 0.2701, 0.0831, 0.9205], ["P", 0.5181, 0.4415, 0.8156], ["O", 0.9806, 0.745, 0.4302]]}, "definitions": "The barrier for holes is the channel's valence edge less the insulator's, and that for electrons is the insulator's conduction edge less the channel's. By our own rule, the glass's valence edge passes over one filled level for every 20 anions, which in oxides usually puts it 0.2 to 0.7 eV under the highest, and with nitrogen can put it further. Its conduction edge passes over up to as many empty levels that are spread over fewer than ten atoms.", "notes_on_the_results": {"why_null": "Most of this design's stacks have no gap, so charge can cross their interfaces and pin the line-up. The mean barriers are left null, as are those of each stack with no gap."}, "run_times": ["r²SCAN and HSE06 on the channel's crystal in our DFT code (8 atoms): 26 s on 16 vCPUs (Intel Xeon).", "melt, quench and vibrations of the glass with PET-MAD, 6 runs (107 atoms): 1,215 to 2,774 s each on 4 vCPUs (AMD EPYC, Intel Xeon).", "r²SCAN relaxation of the glass in our DFT code, 6 runs (107 atoms): 667 to 1,378 s each on 16 vCPUs (AMD EPYC, Intel Xeon).", "levels of the glass in our DFT code, once with HSE06 and twice with dielectric-dependent PBE0, 6 runs (107 atoms): 243 to 469 s each on 16 vCPUs (AMD EPYC, Intel Xeon).", "melt and quench of the insulator on the channel with PET-MAD, 10 runs (228 atoms): 528 to 1,552 s each on 16 vCPUs (AMD EPYC, Intel Xeon).", "r²SCAN relaxation of the stack in our DFT code, 10 runs (228 atoms): 185 to 656 s each on 16 vCPUs (AMD EPYC, Intel Xeon)."]}